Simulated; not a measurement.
{"formula": "RbCuC2", "space_group": "P4/mmm", "property": "lattice thermal conductivity", "of": {"temperature_K": 300}, "method": {"name": "the phonons' Boltzmann equation by relaxation times, with three-phonon and isotope scattering, and wave-like tunnelling between branches, on forces from r²SCAN", "program": "The DFT code and phono3py 4.13, with our own scripts for the force constants", "known_error": "In our tests near 300 K, some in PBEsol, crystals that were too anharmonic for this method or had imaginary modes came out at 0.3 to 4 times the measured value."}, "notes": ["Wavevectors q are in the reciprocal axes of the conventional cell.", "The remaining notes are on the crystal's structure and ground state.", "A real form can lie above another if it is made at high pressure or temperature. DFT can also misrank two forms, as r²SCAN puts rutile above anatase, and hcp Co above bcc.", "In an intermetallic compound, boride, carbide or silicide of a transition metal, the gap in r²SCAN can be too wide as well as too narrow."], "caution": "Some of these results are doubtful; see the notes after them.", "structure": {"cell": {"a": 4.504, "c": 4.905}, "sites": [["Rb", "1a", 0, 0, 0], ["Cu", "1d", 0.5, 0.5, 0.5], ["C", "2h", 0.5, 0.5, 0.1271]], "relaxed_in": "r²SCAN", "starting_structure": "a measured one from the Crystallography Open Database"}, "values": {"conductivity_W_per_m_K": null}, "ground_state": {"method": "r²SCAN", "program": "dft", "energy_above_hull_meV_per_atom": 271, "magnetic_order": "none"}, "notes_on_the_results": {"notes": ["The conductivity isn't settled, since the fitted force constants give imaginary phonons, among them a long sound wave of 1i cm⁻¹ at q = (0, 0, 1/15) (in the Brillouin zone of P4/mmm), moving the atoms mostly perpendicular to c, with 50% of its kinetic energy on Rb, 36% on Cu and 14% on C, which may be the fit's error or a real instability.", "With the imaginary modes simply left out, phono3py gives 18 W/(m K) at 300 K, as a mean over directions, with principal values from 3.7 to 45. That is by relaxation times and tunnelling, and without four-phonon scattering. It may be far off, and counts as no value. In our test in DFT, five real crystals with modes of up to 110i cm⁻¹ came out at 0.3 to 1.9 times their measured conductivities.", "A separate calculation of its harmonic spectrum, by frozen waves, found no imaginary mode at its own wavevectors.", "The remaining notes are on the crystal's structure and ground state.", "Another structure of this formula, a measured one (COD 1536170) in space group P4_2/mmc, lies 7 meV per atom below the crystal."]}, "run_times": {"this_property": ["Drawing of randomly displaced supercells: 2 s on 4 vCPUs (AMD EPYC).", "r²SCAN single point, 80 runs: from 9 s (16 atoms, 2×2×2 k-mesh) to 48 s (28 atoms, 12 k-points) on 4 vCPUs (Intel Xeon), summing to 39 min.", "r²SCAN single point, 20 runs: from 8 s (32 atoms, 12 k-points) to 31 s (32 atoms, 3×3×3 k-mesh) on 16 vCPUs (Intel Xeon), summing to 4.9 min.", "r²SCAN DFPT permittivity and Born charges with their ground state (4 atoms, 150 k-points, 900-point k-mesh for the density and further k-points of its own for the field's response): 46 s on 4 vCPUs (Intel Xeon).", "phono3py, harmonic phonons, after a fit of force constants to given forces (4 atoms, 3,375 q-points): 7 s on 16 vCPUs (AMD EPYC).", "phono3py, phonon Boltzmann transport by relaxation times with three-phonon scattering, after a fit of force constants to given forces (4 atoms, 3,375 q-points): 75 s on 16 vCPUs (AMD EPYC).", "Together these used 4.3 vCPU-hours."]}}